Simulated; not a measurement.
{"formula": "MgSeO4", "space_group": "Pnma", "property": "point defect", "of": {"defect": "interstitial O"}, "method": {"name": "HSE06 supercell at one k-point, with the atoms held where r²SCAN left them after a search in PBEsol, and corrected for its size", "program": "VASP 6.6.1, with our DFT code for the band gap and the permittivities, and pydefect 0.10.1 for the correction"}, "notes": ["Charges from +2 to −2 were calculated, in a supercell of 96 atoms whose images lie 11.3 Å apart. There, at one mean-value k-point, away from Γ, VASP relaxed 18 defect structures with PBEsol, and then, with r²SCAN, the best at each charge that the defect held. A relaxation stops, often at its first step in the second functional, once it is predicted to gain under 4 meV more in the first or 8 meV in the second, and that gain is counted. One that runs out of steps may have up to 50 meV left. The size correction (after Kumagai and Oba) uses a static permittivity of 7.2 to 8.5 by axis.", "Each charge's spin was chosen at a k-point that splits degenerate levels, and in PBEsol unless another came close there, so a higher one may be the true one. Only its likeliest places were calculated, so a lower one may have been missed. Only the nearest neighbours are listed, so longer bonds may be left out.", "The remaining notes are on the crystal's structure and ground state.", "The gap in r²SCAN is typically 20 to 30% too narrow, by our tests."], "caution": "Some of these results are doubtful; see the notes after them.", "structure": {"cell": {"a": 9.035, "b": 6.712, "c": 4.918}, "sites": [["Mg", "4a", 0, 0, 0], ["Se", "4c", 0.1808, 0.25, 0.4756], ["O", "4c", 0.1219, 0.25, 0.7941], ["O", "4c", 0.3644, 0.25, 0.4444], ["O", "8d", 0.1247, 0.0467, 0.3281]], "relaxed_in": "r²SCAN", "starting_structure": "a calculated one from the Materials Project"}, "values": {"host_band_gap_eV": 5.63, "stable_charges": [2, 1, 0, -2], "transition_levels": [{"charges": "+2/+1", "above_valence_band_eV": 1.02, "below_conduction_band_eV": 4.6}, {"charges": "+1/0", "above_valence_band_eV": 1.5, "below_conduction_band_eV": 4.13}, {"charges": "0/-2", "above_valence_band_eV": 3.79, "below_conduction_band_eV": 1.84}]}, "ground_state": {"method": "r²SCAN", "program": "our DFT code", "energy_above_hull_meV_per_atom": 0, "magnetic_order": "none"}, "notes_on_the_results": {"notes": ["VASP then ran HSE06 on five of the defect's structures and on the perfect cell, with the atoms held. Those are the states that were stable in r²SCAN or might become so, and the hybrid hasn't tested any other charge. The valence-band top is the perfect cell's highest level, moved by r²SCAN's step from its k-point to the true top, and the gap of 5.6 eV is HSE06's by our DFT code.", "As the Fermi level rises through the gap, the defect's charge goes from +2 to +1, then 0, then −2. (+2/+1) lies 1.02 eV above the valence-band top and 4.60 eV below the conduction-band bottom. (+1/0) lies 1.50 eV above the valence-band top and 4.13 eV below the conduction-band bottom. (0/−2) lies 3.79 eV above the valence-band top and 1.84 eV below the conduction-band bottom. It takes more than one electron at once (negative U), and there the charge −1 lies 0.43 eV higher.", "Counting from the valence-band top, the study from r²SCAN's energies, in the same gap, has (+2/+1) at 1.02 eV; (+1/0) at 1.62 eV; (0/−2) at 3.68 eV.", "At a charge of −2, it has 1 Se at 1.75 Å and 2 Mg at 2.04 Å. At a charge of 0, it has 1 O at 1.45 Å and 1 Se at 1.73 Å. At a charge of +1, with one unpaired electron and 89% of the atoms' spin on two O, it has 1 O at 1.32 Å. At a charge of +2, it has 2 O at 1.43 to 1.48 Å.", "At a charge of +2, HSE06 leaves a force of 1.6 eV/Å, net of any in the perfect cell, on an atom, so that state might gain up to some tenths of an eV by relaxing.", "In the study in r²SCAN, the last hole at a charge of +2 is bound hardly more deeply, if at all, than one that traps itself in the perfect crystal, which gains 0.91 eV with its self-interaction avoided. So it may belong or pass to the host, and that charge may not be stable. HSE06 often makes so wide a gap too narrow, by a few tenths of an eV or, in the widest, by over 2 eV, so levels may lie further from one edge or both than is given, and one just inside the true gap may be missed.", "Another form of this crystal is 2 meV per atom lower, so this one may be unstable to a distortion that this supercell can't hold."], "on_the_method": {"known_error": "This sort of defect wasn't checked systematically, but donors' levels deeper than 0.1 eV were 0.3 eV from measured ones on average, and anion vacancies' 0.5 eV."}}, "run_times": {"this_property": ["Our DFT code, r²SCAN single point (24 atoms, 36 k-points): 13 s on 4 vCPUs (AMD EPYC).", "Our DFT code, HSE06 single point with band energies (24 atoms, 16 k-points, bands at 2 k-points): 80 s on 16 vCPUs (AMD EPYC).", "Our DFT code, r²SCAN single point with band energies (24 atoms, 90 k-points, bands at 4 k-points): 21 s on 4 vCPUs (AMD EPYC).", "Our DFT code, r²SCAN DFPT Γ-point phonons, permittivity and Born charges with their ground state (24 atoms, 36 k-points, further k-points of its own for the field's response): 57 s on 16 vCPUs (AMD EPYC).", "pydefect, finite-size charge corrections, 19 runs: 2 to 4 s each on 4 vCPUs, summing to 53 s.", "Its runs, timed or not, include those on the perfect crystal, and the semilocal search for the defect's structures."]}}